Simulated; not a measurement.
{"material": "Ni on AlGaN₂(0001)", "family": "contacts to nitride semiconductors", "design": {"semiconductor": "AlGaN2", "face": "(0001)", "contact": "Ni"}, "name": "Ni on AlGaN₂(0001)", "semiconductor": "AlGaN2", "semiconductor_face": "(0001)", "contact": "Ni", "contact_structure": "fcc", "contact_space_group": "Fm-3m", "spin": "collinear, started from parallel moments", "terminating_element": null, "segregated_element": null, "method": "Periodic cells of alternating semiconductor and contact, each with two interfaces and its own orientation of the contact, which takes the strain. The learned potential PET-MAD chose each cell's endings and arrangement. Our DFT code then relaxed all but the semiconductor's middle in r²SCAN (PAW, 480 eV). A barrier joins r²SCAN's Fermi level to the bulk's HSE06 band edges through the electrostatic potential in that middle, with spin–orbit coupling in the valence edge. It is the named face's, and the interface energy is the mean of that face's and the opposite one's. The interface energy is against the bulk semiconductor and the strained contact, whose strain energy is r²SCAN's, at the chemical potentials given, which are in the middle of any range that is left free, and against the pure element for any added atoms. What any stress in that crystal adds to their difference is taken out. The comparison with measurements doesn't test that strain energy. The interface energy with no reservoir has each cell at the potentials that favour it least, of those that the two crystals allow with the difference between the two mixed elements held as given. A relaxation has settled once its forces are under 0.12 eV/Å and the next step promises under 0.03 eV, or once they are under 0.35 eV/Å and two steps have gained under 0.03 eV.", "check_against_measurements": {"summary": "This method failed its comparison with measurements on such contacts. Against published electron barriers of 13 contacts on GaN and AlN, it was 1.16 eV off (root mean square), though studies of n-type and p-type layers differ by more than that among themselves. Within one study, the difference between two contacts was 1.00 eV off, which is worse than the 0.42 eV of predicting none. AlGaN₂, BN, most compounds and interface energies are unchecked. That comparison came before the search was made to favour stoichiometric faces, and a rerun of most of its cases was still worse than predicting none. The calculated gaps of GaN and AlN are 3.15 and 5.61 eV, against a measured 3.43 (Liu et al., MRS Proceedings) and 6.02 (Physical Review B 82, 075208, 2010). So these values are this method's, and aren't known to be a real contact's.", "properties": {}}, "notes": ["across this face the ordered alloy is a stack of pure planes, and each face is tried with only three of its four endings, so which parent compound's layer the contact meets, and a surplus of up to a plane, needn't be a preference", "on this polar face the barrier is rough, as the potential's slope in the semiconductor's middle is followed in a straight line to the face", "every interface is clean and at 0 K; the search lets the outer 3 to 4 Å of each crystal mix, which for a reactive metal can take up most or all of the contact, as that may be only 11 Å thick", "the search is short and can miss the lowest arrangement, and the barriers have no image lowering or band bending", "the k-mesh is shifted to leave out the zone's centre, so states at a band's very edge aren't sampled; a negative barrier means that the Fermi level lies in the band, and its size is rough", "VASP supplied the band edges' small steps from the k-mesh to the true extrema, and the spin–orbit shift", "the two mixed elements' chemical potentials differ as the energies of formation of AlN and GaN do, or as nearly as the contact allows", "in choosing the cells, any more or less N than a stoichiometric face has was priced at whichever end of the semiconductor's range of chemical potentials favours it least", "AlGaN₂ is an ordered crystal, which stands for the alloy with equal parts", "the search could add or remove outer atoms, so the element that meets the contact needn't be the one that usually ends this face"], "caution": "Some of these results are doubtful; see the notes after them.", "electron_barrier_eV": 2.39, "hole_barrier_eV": 1.8, "hse06_band_gap_eV": 4.18, "interface_energy_J_per_m2": 1.41, "interface_energy_with_no_reservoir_J_per_m2": 2.08, "values_are": "means over the cells", "cells_without_a_result": 0, "barrier_standard_error_eV": 0.16, "barrier_standard_error_is": "from the 0.27 eV by which such a contact's cells usually scatter", "chemical_potentials_against_the_elements_eV": {"Al": -2.6, "Ga": -0.65, "N": -0.65, "Ni": 0.0}, "cells": [{"contact_face": "(111)", "contact_strains_percent": [-2.3, -2.3], "area_angstrom2": 60.0, "formula": "Al28Ga34N56Ni82", "electron_barrier_eV": 2.48, "hole_barrier_eV": 1.7, "interface_energy_J_per_m2": 1.49, "rough_electron_barrier_at_the_opposite_face_eV": 1.97, "k_mesh": [4, 4, 1], "largest_force_eV_per_angstrom": 0.094, "relaxation_settled": true, "thickest_mixed_layer_angstrom": 0.4, "contact_atoms": 82, "contact_atoms_over_3.6_angstrom_from_the_semiconductors": 57, "structure_from_the_learned_potential": {"lattice_angstrom": [[-1.573, 8.172, 0.0], [-6.291, -5.448, 0.0], [1.991, 0.926, 36.282]], "species": ["Ni", "Ni", "Ni", "Ni", "Ni", "Ni", "Ni", "Ni", "Ni", "Ni", "Ni", "Ni", "Ni", "Ni", "Ni", "Ni", "Ni", "Ni", "Ni", "Ni", "Ni", "Ga", "Ga", "Ga", "Ga", "Ga", "Ga", "Ni", "N", "N", "N", "N", "N", "N", "N", "Al", "Al", "Al", "Al", "Al", "Al", "Al", "N", "N", "N", "N", "N", "N", "N", "Ga", "Ga", "Ga", "Ga", "Ga", "Ga", "Ga", "N", "N", "N", "N", "N", "N", "N", "Al", "Al", "Al", "Al", "Al", "Al", "Al", "N", "N", "N", "N", "N", "N", "N", "Ga", "Ga", "Ga", "Ga", "Ga", "Ga", "Ga", "N", "N", "N", "N", "N", "N", "N", "Al", "Al", "Al", "Al", "Al", "Al", "Al", "N", "N", "N", "N", "N", "N", "N", "Ga", "Ga", "Ga", "Ga", "Ga", "Ga", "Ga", "N", "N", "N", "N", "N", "N", "N", "Al", "Al", "Al", "Al", "Al", "Al", "Al", "N", "N", "N", "N", "N", "N", "N", "Ga", "Ga", "Ga", "Ga", "Ga", "Ga", "Ga", "Ni", "Ni", "Ni", "Ni", "Ni", "Ni", "Ni", "Ni", "Ni", "Ni", "Ni", "Ni", "Ni", "Ni", "Ni", "Ni", "Ni", "Ni", "Ni", "Ni", "Ni", "Ni", "Ni", "Ni", "Ni", "Ni", "Ni", "Ni", "Ni", "Ni", "Ni", "Ni", "Ni", "Ni", "Ni", "Ni", "Ni", "Ni", "Ni", "Ni", "Ni", "Ni", "Ni", "Ni", "Ni", "Ni", "Ni", "Ni", "Ni", "Ni", "Ni", "Ni", "Ni", "Ni", "Ni", "Ni", "Ni", "Ni", "Ni", "Ni"], "cartesian_positions_angstrom": [[-2.35, 5.891, -13.398], [-1.594, 1.809, -13.397], [-5.506, 3.193, -13.395], [-4.711, 5.433, -13.391], [-3.93, 1.377, -13.393], [-0.81, 4.083, -13.392], [-4.722, -0.91, -13.335], [-3.15, 3.631, -13.351], [-0.004, -0.001, -13.293], [-6.277, 0.922, -13.193], [-2.358, -0.479, -13.196], [-5.534, -3.171, -13.188], [-1.79, 3.1, -11.368], [-3.368, 5.07, -11.369], [-4.285, 2.716, -11.368], [-4.183, -2.253, -11.34], [-6.151, -0.704, -11.343], [-3.82, 0.224, -11.345], [-1.596, 6.748, -11.298], [-1.22, 0.726, -11.299], [-6.626, 3.41, -11.297], [-2.081, -1.071, -9.97], [-6.177, -3.111, -9.97], [-5.9, 1.453, -9.969], [-1.623, 4.803, -9.782], [-2.893, 1.723, -9.781], [-4.924, 4.361, -9.782], [-4.717, -0.906, -9.506], [-6.248, 1.786, -7.972], [-1.619, -0.932, -7.974], [-6.286, -3.581, -7.974], [-4.741, 4.5, -7.869], [-1.593, 4.579, -7.868], [-3.099, 1.814, -7.868], [-4.718, -0.909, -7.677], [-0.0, -0.001, -7.477], [-1.545, 2.747, -7.305], [-4.711, 2.688, -7.305], [-3.178, 5.458, -7.305], [-6.293, 0.016, -7.273], [-3.13, -0.008, -7.274], [-4.731, -2.735, -7.275], [-4.723, -2.744, -5.398], [-6.308, 0.014, -5.397], [-3.127, 0.007, -5.397], [-4.714, 2.714, -5.428], [-0.001, 0.0, -5.526], [-1.567, 2.734, -5.428], [-3.158, 5.45, -5.428], [-6.297, -3.652, -4.763], [-1.58, 4.546, -4.746], [-4.719, -0.908, -4.76], [-6.306, 1.831, -4.763], [-1.554, -0.902, -4.763], [-3.139, 1.82, -4.746], [-4.72, 4.533, -4.746], [-6.291, -3.632, -2.798], [-1.573, 4.54, -2.798], [-4.718, -0.908, -2.798], [-6.291, 1.816, -2.798], [-1.573, -0.908, -2.798], [-3.145, 1.816, -2.798], [-4.718, 4.54, -2.798], [-4.718, -2.724, -2.226], [-6.291, 0.0, -2.226], [-3.145, 0.0, -2.226], [-4.718, 2.724, -2.226], [0.0, 0.0, -2.226], [-1.573, 2.724, -2.226], [-3.145, 5.448, -2.226], [-4.718, -2.724, -0.334], [-6.291, 0.0, -0.334], [-3.145, 0.0, -0.334], [-4.718, 2.724, -0.334], [0.0, 0.0, -0.334], [-1.573, 2.724, -0.334], [-3.145, 5.448, -0.334], [-6.291, -3.632, 0.334], [-1.573, 4.54, 0.334], [-4.718, -0.908, 0.334], [-6.291, 1.816, 0.334], [-1.573, -0.908, 0.334], [-3.145, 1.816, 0.334], [-4.718, 4.54, 0.334], [-6.291, -3.632, 2.3], [-1.573, 4.54, 2.3], [-4.718, -0.908, 2.3], [-6.291, 1.816, 2.3], [-1.573, -0.908, 2.3], [-3.145, 1.816, 2.3], [-4.718, 4.54, 2.3], [-4.718, -2.724, 2.872], [-6.291, 0.0, 2.872], [-3.145, 0.0, 2.872], [-4.718, 2.724, 2.872], [0.0, 0.0, 2.872], [-1.573, 2.724, 2.872], [-3.145, 5.448, 2.872], [-4.718, -2.723, 4.767], [-6.292, 0.001, 4.766], [-3.147, 0.001, 4.766], [-4.72, 2.726, 4.767], [-0.001, 0.001, 4.767], [-1.574, 2.725, 4.766], [-3.147, 5.448, 4.767], [-6.291, -3.63, 5.43], [-1.574, 4.542, 5.43], [-4.72, -0.907, 5.43], [-6.291, 1.817, 5.431], [-1.573, -0.908, 5.43], [-3.147, 1.817, 5.43], [-4.719, 4.541, 5.434], [-3.146, 1.817, 7.393], [-1.572, -0.909, 7.392], [-4.719, -0.906, 7.394], [-1.572, 4.541, 7.394], [-6.29, -3.63, 7.393], [-6.292, 1.816, 7.395], [-4.718, 4.541, 7.401], [-3.144, 0.001, 7.959], [-6.292, -5.446, 7.961], [-1.574, 2.725, 7.961], [-4.72, -2.72, 7.968], [-4.719, 2.722, 7.969], [-6.291, 0.001, 7.965], [-3.142, 5.449, 7.969], [-3.143, -0.003, 9.853], [-0.003, 0.008, 9.856], [-1.581, 2.724, 9.856], [-4.721, -2.716, 9.868], [-4.725, 2.718, 9.869], [-3.139, 5.447, 9.87], [-6.294, 0.0, 9.864], [-4.718, 4.54, 10.552], [-6.31, 1.814, 10.568], [-6.305, -3.621, 10.568], [-4.713, -0.892, 10.568], [-1.565, -0.9, 10.574], [-1.566, 4.531, 10.573], [-3.147, 1.801, 10.574], [-6.397, 0.012, 12.747], [-0.895, 3.184, 12.771], [-1.676, 7.283, 12.776], [-4.035, 0.462, 12.778], [-1.68, 0.92, 12.79], [-2.482, 5.004, 12.835], [-2.467, -1.36, 12.843], [-4.815, -1.819, 12.848], [-3.264, 2.739, 12.852], [-5.604, 2.294, 12.863], [-5.6, -4.072, 12.865], [-4.827, 4.549, 12.926], [-1.412, 5.922, 14.811], [-6.147, -1.351, 14.814], [-5.347, 0.908, 14.824], [-1.411, -0.438, 14.832], [-0.64, 1.832, 14.836], [-2.994, 1.367, 14.835], [-2.208, 3.65, 14.841], [-3.78, -0.901, 14.848], [-6.919, 2.735, 14.86], [-3.773, 5.467, 14.889], [-4.569, -3.166, 14.9], [-4.562, 3.185, 14.901], [-0.371, 0.473, 16.867], [-1.158, 4.558, 16.851], [-1.95, 2.284, 16.857], [-2.728, 0.011, 16.861], [-3.514, -2.255, 16.897], [-2.721, 6.377, 16.867], [-3.515, 4.099, 16.891], [-4.305, 1.818, 16.879], [-5.091, -0.446, 16.858], [-5.883, -2.707, 16.873], [-5.877, 3.643, 16.904], [-6.659, 1.374, 16.862], [-1.686, 0.924, 18.891], [-2.469, 5.014, 18.88], [-3.261, 2.733, 18.898], [-4.04, 0.461, 18.895], [-4.825, -1.805, 18.898], [-2.463, -1.344, 18.901], [-4.827, 4.552, 18.918], [-5.616, 2.282, 18.909], [-6.398, 0.014, 18.872], [-0.902, 3.191, 18.874], [-5.615, -4.068, 18.908], [-1.679, 7.287, 18.891], [-3.008, 1.375, 20.929], [-3.787, 5.47, 20.917], [-4.573, 3.177, 20.946], [-5.343, 0.925, 20.91], [-6.142, -1.349, 20.882], [-3.771, -0.906, 20.932], [-4.55, -3.161, 20.947], [-6.934, 2.754, 20.942], [-1.417, 5.919, 20.882], [-2.209, 3.651, 20.883], [-0.637, 1.823, 20.91], [-1.413, -0.424, 20.929]]}, "structure_relaxed_in_r2scan": {"lattice_angstrom": [[-1.573, 8.172, 0.0], [-6.291, -5.448, 0.0], [2.019, 0.914, 36.358]], "species": ["Ni", "Ni", "Ni", "Ni", "Ni", "Ni", "Ni", "Ni", "Ni", "Ni", "Ni", "Ni", "Ni", "Ni", "Ni", "Ni", "Ni", "Ni", "Ni", "Ni", "Ni", "Ga", "Ga", "Ga", "Ga", "Ga", "Ga", "Ni", "N", "N", "N", "N", "N", "N", "N", "Al", "Al", "Al", "Al", "Al", "Al", "Al", "N", "N", "N", "N", "N", "N", "N", "Ga", "Ga", "Ga", "Ga", "Ga", "Ga", "Ga", "N", "N", "N", "N", "N", "N", "N", "Al", "Al", "Al", "Al", "Al", "Al", "Al", "N", "N", "N", "N", "N", "N", "N", "Ga", "Ga", "Ga", "Ga", "Ga", "Ga", "Ga", "N", "N", "N", "N", "N", "N", "N", "Al", "Al", "Al", "Al", "Al", "Al", "Al", "N", "N", "N", "N", "N", "N", "N", "Ga", "Ga", "Ga", "Ga", "Ga", "Ga", "Ga", "N", "N", "N", "N", "N", "N", "N", "Al", "Al", "Al", "Al", "Al", "Al", "Al", "N", "N", "N", "N", "N", "N", "N", "Ga", "Ga", "Ga", "Ga", "Ga", "Ga", "Ga", "Ni", "Ni", "Ni", "Ni", "Ni", "Ni", "Ni", "Ni", "Ni", "Ni", "Ni", "Ni", "Ni", "Ni", "Ni", "Ni", "Ni", "Ni", "Ni", "Ni", "Ni", "Ni", "Ni", "Ni", "Ni", "Ni", "Ni", "Ni", "Ni", "Ni", "Ni", "Ni", "Ni", "Ni", "Ni", "Ni", "Ni", "Ni", "Ni", "Ni", "Ni", "Ni", "Ni", "Ni", "Ni", "Ni", "Ni", "Ni", "Ni", "Ni", "Ni", "Ni", "Ni", "Ni", "Ni", "Ni", "Ni", "Ni", "Ni", "Ni"], "cartesian_positions_angstrom": [[-2.36, 5.893, -13.418], [-1.584, 1.817, -13.418], [-5.503, 3.18, -13.419], [-4.703, 5.438, -13.416], [-3.937, 1.376, -13.416], [-0.805, 4.074, -13.414], [-4.722, -0.908, -13.354], [-3.149, 3.629, -13.361], [-0.006, -0.001, -13.321], [-6.294, 0.911, -13.267], [-2.362, -0.46, -13.269], [-5.513, -3.18, -13.264], [-1.792, 3.097, -11.355], [-3.362, 5.069, -11.356], [-4.285, 2.72, -11.355], [-4.222, -2.282, -11.371], [-6.148, -0.652, -11.366], [-3.774, 0.2, -11.371], [-1.577, 6.752, -11.314], [-1.225, 0.708, -11.31], [-6.631, 3.424, -11.315], [-2.034, -1.078, -9.95], [-6.205, -3.156, -9.956], [-5.922, 1.499, -9.948], [-1.609, 4.794, -9.771], [-2.906, 1.718, -9.771], [-4.921, 4.377, -9.771], [-4.714, -0.914, -9.554], [-6.25, 1.789, -7.954], [-1.617, -0.932, -7.955], [-6.287, -3.582, -7.957], [-4.743, 4.503, -7.856], [-1.591, 4.579, -7.856], [-3.102, 1.811, -7.856], [-4.718, -0.906, -7.688], [-0.0, -0.0, -7.472], [-1.547, 2.746, -7.304], [-4.711, 2.69, -7.302], [-3.177, 5.457, -7.303], [-6.286, 0.014, -7.273], [-3.135, -0.012, -7.273], [-4.732, -2.727, -7.274], [-4.722, -2.74, -5.39], [-6.304, 0.012, -5.389], [-3.129, 0.005, -5.388], [-4.714, 2.713, -5.418], [-0.0, 0.0, -5.514], [-1.566, 2.733, -5.418], [-3.157, 5.449, -5.418], [-6.296, -3.652, -4.765], [-1.579, 4.546, -4.749], [-4.718, -0.908, -4.76], [-6.306, 1.83, -4.765], [-1.554, -0.902, -4.765], [-3.137, 1.818, -4.749], [-4.72, 4.532, -4.749], [-6.291, -3.632, -2.798], [-1.573, 4.54, -2.798], [-4.718, -0.908, -2.798], [-6.291, 1.816, -2.798], [-1.573, -0.908, -2.798], [-3.145, 1.816, -2.798], [-4.718, 4.54, -2.798], [-4.718, -2.724, -2.226], [-6.291, 0.0, -2.226], [-3.145, 0.0, -2.226], [-4.718, 2.724, -2.226], [0.0, 0.0, -2.226], [-1.573, 2.724, -2.226], [-3.145, 5.448, -2.226], [-4.718, -2.724, -0.334], [-6.291, 0.0, -0.334], [-3.145, 0.0, -0.334], [-4.718, 2.724, -0.334], [0.0, 0.0, -0.334], [-1.573, 2.724, -0.334], [-3.145, 5.448, -0.334], [-6.291, -3.632, 0.334], [-1.573, 4.54, 0.334], [-4.718, -0.908, 0.334], [-6.291, 1.816, 0.334], [-1.573, -0.908, 0.334], [-3.145, 1.816, 0.334], [-4.718, 4.54, 0.334], [-6.291, -3.632, 2.3], [-1.573, 4.54, 2.3], [-4.718, -0.908, 2.3], [-6.291, 1.816, 2.3], [-1.573, -0.908, 2.3], [-3.145, 1.816, 2.3], [-4.718, 4.54, 2.3], [-4.718, -2.724, 2.872], [-6.291, 0.0, 2.872], [-3.145, 0.0, 2.872], [-4.718, 2.724, 2.872], [0.0, 0.0, 2.872], [-1.573, 2.724, 2.872], [-3.145, 5.448, 2.872], [-4.718, -2.724, 4.761], [-6.291, 0.001, 4.76], [-3.146, 0.001, 4.761], [-4.719, 2.725, 4.761], [-0.0, 0.0, 4.761], [-1.573, 2.725, 4.761], [-3.146, 5.448, 4.761], [-6.291, -3.631, 5.425], [-1.573, 4.541, 5.426], [-4.719, -0.907, 5.426], [-6.291, 1.816, 5.426], [-1.573, -0.908, 5.425], [-3.146, 1.817, 5.425], [-4.718, 4.54, 5.429], [-3.146, 1.817, 7.379], [-1.573, -0.908, 7.379], [-4.72, -0.906, 7.38], [-1.571, 4.541, 7.381], [-6.292, -3.631, 7.38], [-6.292, 1.815, 7.382], [-4.718, 4.541, 7.386], [-3.145, 0.001, 7.955], [-6.292, -5.447, 7.957], [-1.574, 2.724, 7.957], [-4.72, -2.721, 7.961], [-4.718, 2.721, 7.961], [-6.291, 0.001, 7.962], [-3.142, 5.45, 7.961], [-3.141, -0.001, 9.84], [-0.004, 0.006, 9.843], [-1.578, 2.722, 9.844], [-4.722, -2.717, 9.849], [-4.72, 2.716, 9.849], [-3.138, 5.45, 9.85], [-6.291, 0.0, 9.854], [-4.717, 4.538, 10.538], [-6.306, 1.818, 10.561], [-6.3, -3.623, 10.568], [-4.708, -0.896, 10.566], [-1.567, -0.903, 10.576], [-1.568, 4.53, 10.564], [-3.146, 1.803, 10.578], [-6.418, 0.022, 12.752], [-0.921, 3.193, 12.793], [-1.699, 7.294, 12.789], [-4.054, 0.47, 12.795], [-1.702, 0.928, 12.776], [-2.503, 5.012, 12.829], [-2.485, -1.35, 12.842], [-4.835, -1.81, 12.846], [-3.283, 2.743, 12.852], [-5.629, 2.304, 12.859], [-5.628, -4.062, 12.869], [-4.846, 4.556, 12.911], [-1.424, 5.92, 14.83], [-6.155, -1.341, 14.837], [-5.366, 0.917, 14.844], [-1.425, -0.435, 14.836], [-0.652, 1.837, 14.847], [-3.006, 1.374, 14.842], [-2.217, 3.653, 14.853], [-3.794, -0.893, 14.856], [-6.937, 2.738, 14.868], [-3.784, 5.467, 14.883], [-4.58, -3.158, 14.894], [-4.577, 3.19, 14.892], [-0.374, 0.471, 16.886], [-1.159, 4.556, 16.886], [-1.95, 2.282, 16.878], [-2.731, 0.013, 16.877], [-3.515, -2.252, 16.899], [-2.725, 6.377, 16.88], [-3.518, 4.097, 16.897], [-4.306, 1.819, 16.892], [-5.092, -0.443, 16.882], [-5.882, -2.707, 16.888], [-5.88, 3.644, 16.904], [-6.663, 1.374, 16.886], [-1.674, 0.917, 18.918], [-2.461, 5.009, 18.91], [-3.248, 2.734, 18.921], [-4.03, 0.462, 18.923], [-4.817, -1.808, 18.92], [-2.457, -1.35, 18.922], [-4.82, 4.55, 18.93], [-5.604, 2.282, 18.93], [-6.387, 0.012, 18.912], [-0.889, 3.187, 18.909], [-5.603, -4.076, 18.93], [-1.67, 7.278, 18.92], [-2.981, 1.369, 20.964], [-3.768, 5.461, 20.947], [-4.551, 3.177, 20.976], [-5.326, 0.919, 20.947], [-6.122, -1.352, 20.929], [-3.756, -0.905, 20.964], [-4.537, -3.169, 20.977], [-6.913, 2.739, 20.978], [-1.4, 5.906, 20.928], [-2.184, 3.642, 20.929], [-0.615, 1.816, 20.943], [-1.399, -0.441, 20.962]]}}, {"contact_face": "(111)", "contact_strains_percent": [-3.3, -3.3], "area_angstrom2": 34.3, "formula": "Al16Ga21N32Ni48", "electron_barrier_eV": 2.27, "hole_barrier_eV": 1.92, "interface_energy_J_per_m2": 1.31, "rough_electron_barrier_at_the_opposite_face_eV": 1.53, "k_mesh": [6, 6, 1], "largest_force_eV_per_angstrom": 0.075, "relaxation_settled": true, "thickest_mixed_layer_angstrom": 2.0, "contact_atoms": 48, "contact_atoms_over_3.6_angstrom_from_the_semiconductors": 23, "structure_from_the_learned_potential": {"lattice_angstrom": [[6.291, 0.0, 0.0], [-3.145, 5.448, 0.0], [0.037, 1.838, 36.915]], "species": ["Ni", "Ni", "Ni", "Ni", "Ni", "Ni", "Ni", "Ni", "Ni", "Ni", "Ga", "Ni", "Ni", "Ni", "Ga", "Ga", "Ga", "Ni", "N", "N", "N", "N", "Al", "Al", "Al", "Al", "N", "N", "N", "N", "Ga", "Ga", "Ga", "Ga", "N", "N", "N", "N", "Al", "Al", "Al", "Al", "N", "N", "N", "N", "Ga", "Ga", "Ga", "Ga", "N", "N", "N", "N", "Al", "Al", "Al", "Al", "N", "N", "N", "N", "Ga", "Ga", "Ga", "Ga", "N", "N", "N", "N", "Al", "Al", "Al", "Al", "N", "N", "N", "N", "Ga", "Ga", "Ga", "Ga", "Ga", "Ni", "Ni", "Ni", "Ni", "Ni", "Ni", "Ni", "Ni", "Ni", "Ni", "Ni", "Ni", "Ni", "Ni", "Ni", "Ni", "Ni", "Ni", "Ni", "Ni", "Ni", "Ni", "Ni", "Ni", "Ni", "Ni", "Ni", "Ni", "Ni", "Ni", "Ni", "Ni", "Ni", "Ni"], "cartesian_positions_angstrom": [[0.438, 4.144, -13.865], [1.763, 0.246, -13.856], [2.225, 2.594, -13.851], [4.033, 1.04, -13.838], [2.691, 4.921, -13.804], [-1.819, 3.346, -13.806], [-0.022, 1.806, -13.746], [2.651, 1.266, -11.885], [-0.88, 4.401, -11.869], [0.913, 2.884, -11.778], [1.333, 5.236, -11.758], [3.133, 3.634, -11.732], [0.444, 0.522, -11.625], [4.898, 2.099, -11.573], [-1.92, 4.613, -9.839], [3.148, 2.058, -9.827], [0.104, 2.019, -9.787], [1.77, 4.083, -9.716], [-1.592, 4.55, -7.925], [3.166, 1.808, -7.905], [-0.0, 1.824, -7.876], [1.575, 4.525, -7.873], [0.017, 5.428, -7.354], [3.112, 5.444, -7.307], [1.584, 2.736, -7.297], [-1.57, 2.734, -7.295], [-0.003, 0.006, -5.429], [-1.574, 2.73, -5.431], [3.14, -0.0, -5.456], [1.576, 2.717, -5.421], [1.568, 4.54, -4.759], [3.146, 1.809, -4.752], [-1.574, 4.55, -4.753], [0.001, 1.818, -4.748], [1.573, 4.54, -2.798], [3.145, 1.816, -2.798], [-1.573, 4.54, -2.798], [0.0, 1.816, -2.798], [0.0, 0.0, -2.226], [-1.573, 2.724, -2.226], [3.145, 0.0, -2.226], [1.573, 2.724, -2.226], [0.0, 0.0, -0.334], [-1.573, 2.724, -0.334], [3.145, 0.0, -0.334], [1.573, 2.724, -0.334], [1.573, 4.54, 0.334], [3.145, 1.816, 0.334], [-1.573, 4.54, 0.334], [0.0, 1.816, 0.334], [1.573, 4.54, 2.3], [3.145, 1.816, 2.3], [-1.573, 4.54, 2.3], [0.0, 1.816, 2.3], [0.0, 0.0, 2.872], [-1.573, 2.724, 2.872], [3.145, 0.0, 2.872], [1.573, 2.724, 2.872], [-0.001, 0.001, 4.766], [-1.573, 2.726, 4.766], [3.145, -0.001, 4.766], [1.57, 2.725, 4.766], [1.573, 4.541, 5.431], [3.144, 1.817, 5.424], [-1.574, 4.543, 5.431], [-0.002, 1.816, 5.431], [3.146, 1.817, 7.383], [-0.002, 1.815, 7.398], [1.576, 4.539, 7.398], [-1.572, 4.544, 7.399], [4.712, 2.725, 7.957], [3.149, 0.007, 7.958], [1.576, 2.72, 7.958], [0.0, 0.001, 7.974], [4.702, 2.73, 9.852], [1.573, 2.71, 9.855], [3.156, 0.011, 9.854], [3.145, 5.449, 9.885], [-1.545, 4.545, 10.538], [-0.02, 1.839, 10.541], [1.563, 4.516, 10.542], [3.144, 1.817, 10.613], [0.023, 0.007, 12.847], [2.285, 0.779, 12.856], [4.514, 1.577, 12.851], [2.707, 3.109, 12.855], [0.471, 2.348, 12.895], [-1.318, 3.895, 12.897], [0.916, 4.671, 12.9], [3.168, 1.823, 14.914], [0.929, 1.044, 14.941], [3.613, 4.151, 14.941], [4.961, 0.273, 14.941], [-0.874, 2.599, 14.933], [-0.43, 4.935, 14.935], [1.371, 3.382, 14.934], [4.068, 2.856, 16.975], [0.021, 3.639, 16.973], [-1.777, 5.195, 16.974], [-0.426, 1.304, 16.975], [2.268, 4.42, 16.972], [3.611, 0.528, 16.974], [1.822, 2.087, 16.974], [-1.326, 3.898, 19.014], [0.918, 4.678, 19.011], [2.268, 0.785, 19.009], [0.47, 2.344, 19.016], [0.021, 0.008, 19.004], [4.515, 1.566, 19.012], [2.715, 3.123, 19.008], [-0.431, 4.93, 21.056], [4.966, 0.274, 21.037], [3.165, 1.828, 21.036], [1.361, 3.384, 21.056], [0.921, 1.04, 21.041], [-0.874, 2.604, 21.07], [3.614, 4.162, 21.038]]}, "structure_relaxed_in_r2scan": {"lattice_angstrom": [[6.291, 0.0, 0.0], [-3.145, 5.448, 0.0], [0.052, 1.841, 36.99]], "species": ["Ni", "Ni", "Ni", "Ni", "Ni", "Ni", "Ni", "Ni", "Ni", "Ni", "Ga", "Ni", "Ni", "Ni", "Ga", "Ga", "Ga", "Ni", "N", "N", "N", "N", "Al", "Al", "Al", "Al", "N", "N", "N", "N", "Ga", "Ga", "Ga", "Ga", "N", "N", "N", "N", "Al", "Al", "Al", "Al", "N", "N", "N", "N", "Ga", "Ga", "Ga", "Ga", "N", "N", "N", "N", "Al", "Al", "Al", "Al", "N", "N", "N", "N", "Ga", "Ga", "Ga", "Ga", "N", "N", "N", "N", "Al", "Al", "Al", "Al", "N", "N", "N", "N", "Ga", "Ga", "Ga", "Ga", "Ga", "Ni", "Ni", "Ni", "Ni", "Ni", "Ni", "Ni", "Ni", "Ni", "Ni", "Ni", "Ni", "Ni", "Ni", "Ni", "Ni", "Ni", "Ni", "Ni", "Ni", "Ni", "Ni", "Ni", "Ni", "Ni", "Ni", "Ni", "Ni", "Ni", "Ni", "Ni", "Ni", "Ni", "Ni"], "cartesian_positions_angstrom": [[0.423, 4.136, -13.881], [1.756, 0.247, -13.862], [2.218, 2.589, -13.869], [4.019, 1.047, -13.854], [2.683, 4.92, -13.84], [-1.824, 3.354, -13.838], [-0.033, 1.804, -13.77], [2.647, 1.273, -11.868], [-0.895, 4.407, -11.86], [0.893, 2.874, -11.792], [1.327, 5.239, -11.764], [3.126, 3.631, -11.782], [0.437, 0.52, -11.599], [4.895, 2.107, -11.536], [-1.965, 4.594, -9.822], [3.14, 2.089, -9.807], [0.132, 2.045, -9.763], [1.791, 4.104, -9.726], [-1.589, 4.546, -7.912], [3.166, 1.804, -7.888], [0.005, 1.826, -7.857], [1.58, 4.522, -7.859], [0.019, 5.425, -7.359], [3.116, 5.445, -7.309], [1.588, 2.736, -7.294], [-1.568, 2.731, -7.295], [0.0, 0.005, -5.421], [-1.571, 2.729, -5.42], [3.144, -0.003, -5.449], [1.58, 2.716, -5.411], [1.571, 4.54, -4.762], [3.149, 1.806, -4.755], [-1.571, 4.548, -4.756], [0.004, 1.817, -4.751], [1.573, 4.54, -2.798], [3.145, 1.816, -2.798], [-1.573, 4.54, -2.798], [0.0, 1.816, -2.798], [0.0, 0.0, -2.226], [-1.573, 2.724, -2.226], [3.145, 0.0, -2.226], [1.573, 2.724, -2.226], [0.0, 0.0, -0.334], [-1.573, 2.724, -0.334], [3.145, 0.0, -0.334], [1.573, 2.724, -0.334], [1.573, 4.54, 0.334], [3.145, 1.816, 0.334], [-1.573, 4.54, 0.334], [0.0, 1.816, 0.334], [1.573, 4.54, 2.3], [3.145, 1.816, 2.3], [-1.573, 4.54, 2.3], [0.0, 1.816, 2.3], [0.0, 0.0, 2.872], [-1.573, 2.724, 2.872], [3.145, 0.0, 2.872], [1.573, 2.724, 2.872], [-0.0, 0.001, 4.761], [-1.572, 2.726, 4.761], [3.146, -0.001, 4.761], [1.571, 2.725, 4.761], [1.574, 4.541, 5.427], [3.145, 1.817, 5.419], [-1.574, 4.542, 5.427], [-0.001, 1.815, 5.427], [3.145, 1.817, 7.372], [-0.002, 1.815, 7.387], [1.575, 4.541, 7.387], [-1.574, 4.544, 7.387], [4.711, 2.724, 7.953], [3.148, 0.007, 7.953], [1.576, 2.72, 7.953], [-0.0, 0.001, 7.971], [4.701, 2.728, 9.842], [1.577, 2.711, 9.843], [3.156, 0.014, 9.842], [3.145, 5.45, 9.876], [-1.544, 4.544, 10.541], [-0.017, 1.841, 10.542], [1.56, 4.516, 10.542], [3.144, 1.818, 10.618], [0.016, 0.004, 12.843], [2.284, 0.783, 12.866], [4.5, 1.578, 12.864], [2.702, 3.101, 12.867], [0.456, 2.346, 12.904], [-1.321, 3.901, 12.903], [0.914, 4.661, 12.907], [3.162, 1.821, 14.939], [0.925, 1.046, 14.967], [3.609, 4.145, 14.967], [4.952, 0.273, 14.966], [-0.882, 2.599, 14.954], [-0.434, 4.935, 14.957], [1.366, 3.379, 14.955], [4.065, 2.858, 17.008], [0.019, 3.64, 17.0], [-1.781, 5.197, 17.002], [-0.429, 1.303, 17.005], [2.266, 4.421, 17.0], [3.607, 0.528, 17.007], [1.819, 2.086, 17.007], [-1.324, 3.901, 19.055], [0.923, 4.68, 19.049], [2.268, 0.788, 19.051], [0.468, 2.347, 19.054], [0.023, 0.009, 19.044], [4.516, 1.569, 19.047], [2.714, 3.124, 19.048], [-0.426, 4.937, 21.099], [4.97, 0.279, 21.084], [3.172, 1.832, 21.092], [1.367, 3.387, 21.112], [0.926, 1.049, 21.084], [-0.873, 2.609, 21.12], [3.62, 4.168, 21.084]]}}, {"contact_face": "(111)", "contact_strains_percent": [-3.3, -3.3], "area_angstrom2": 34.3, "formula": "Al16Ga21N32Ni47", "electron_barrier_eV": 2.41, "hole_barrier_eV": 1.78, "interface_energy_J_per_m2": 1.42, "rough_electron_barrier_at_the_opposite_face_eV": 2.04, "k_mesh": [6, 6, 1], "largest_force_eV_per_angstrom": 0.086, "relaxation_settled": true, "thickest_mixed_layer_angstrom": 0.0, "contact_atoms": 47, "contact_atoms_over_3.6_angstrom_from_the_semiconductors": 26, "structure_from_the_learned_potential": {"lattice_angstrom": [[6.291, 0.0, 0.0], [-3.145, 5.448, 0.0], [-3.359, 2.452, 36.793]], "species": ["Ni", "Ni", "Ni", "Ni", "Ni", "Ni", "Ni", "Ni", "Ni", "Ni", "Ni", "Ni", "Ni", "Ga", "Ga", "Ga", "Ga", "N", "N", "N", "N", "Al", "Al", "Al", "Al", "N", "N", "N", "N", "Ga", "Ga", "Ga", "Ga", "N", "N", "N", "N", "Al", "Al", "Al", "Al", "N", "N", "N", "N", "Ga", "Ga", "Ga", "Ga", "N", "N", "N", "N", "Al", "Al", "Al", "Al", "N", "N", "N", "N", "Ga", "Ga", "Ga", "Ga", "N", "N", "N", "N", "Al", "Al", "Al", "Al", "N", "N", "N", "N", "Ga", "Ga", "Ga", "Ga", "Ga", "Ni", "Ni", "Ni", "Ni", "Ni", "Ni", "Ni", "Ni", "Ni", "Ni", "Ni", "Ni", "Ni", "Ni", "Ni", "Ni", "Ni", "Ni", "Ni", "Ni", "Ni", "Ni", "Ni", "Ni", "Ni", "Ni", "Ni", "Ni", "Ni", "Ni", "Ni", "Ni", "Ni", "Ni"], "cartesian_positions_angstrom": [[0.002, 3.635, -13.72], [2.233, 4.42, -13.702], [-1.793, 5.174, -13.701], [4.033, 2.855, -13.701], [-0.433, 1.31, -13.701], [1.807, 2.067, -13.701], [3.603, 0.534, -13.699], [1.316, 3.28, -11.664], [-0.956, 2.674, -11.663], [-0.345, 4.944, -11.659], [3.499, 4.131, -11.654], [0.972, 0.962, -11.651], [4.98, 0.357, -11.648], [3.151, 1.818, -11.399], [-1.57, 4.559, -9.8], [1.585, 4.527, -9.8], [-0.019, 1.803, -9.801], [-1.571, 4.54, -7.907], [1.574, 4.537, -7.907], [-0.002, 1.814, -7.907], [3.145, 1.815, -7.853], [4.665, 2.694, -7.319], [1.625, 2.691, -7.319], [3.147, 0.06, -7.318], [3.146, 5.446, -7.294], [-0.001, 0.0, -5.432], [-1.565, 2.73, -5.43], [3.145, -0.01, -5.43], [1.562, 2.729, -5.43], [1.565, 4.536, -4.752], [3.144, 1.817, -4.774], [-1.566, 4.537, -4.752], [-0.001, 1.824, -4.752], [1.573, 4.54, -2.798], [3.145, 1.816, -2.798], [-1.573, 4.54, -2.798], [0.0, 1.816, -2.798], [0.0, 0.0, -2.226], [-1.573, 2.724, -2.226], [3.145, 0.0, -2.226], [1.573, 2.724, -2.226], [0.0, 0.0, -0.334], [-1.573, 2.724, -0.334], [3.145, 0.0, -0.334], [1.573, 2.724, -0.334], [1.573, 4.54, 0.334], [3.145, 1.816, 0.334], [-1.573, 4.54, 0.334], [0.0, 1.816, 0.334], [1.573, 4.54, 2.3], [3.145, 1.816, 2.3], [-1.573, 4.54, 2.3], [0.0, 1.816, 2.3], [0.0, 0.0, 2.872], [-1.573, 2.724, 2.872], [3.145, 0.0, 2.872], [1.573, 2.724, 2.872], [-0.003, 0.001, 4.766], [-1.573, 2.723, 4.766], [3.145, 0.002, 4.766], [1.571, 2.725, 4.766], [1.571, 4.54, 5.431], [3.144, 1.819, 5.431], [-1.574, 4.541, 5.424], [0.001, 1.817, 5.431], [-1.572, 4.541, 7.384], [3.146, 1.82, 7.398], [1.57, 4.539, 7.399], [0.003, 1.815, 7.399], [-1.569, 2.73, 7.958], [3.139, 0.001, 7.958], [-3.142, 5.443, 7.958], [1.573, 2.725, 7.975], [-1.562, 2.735, 9.854], [3.13, 0.007, 9.854], [3.145, 5.433, 9.854], [1.571, 2.724, 9.886], [-0.011, 1.79, 10.54], [3.172, 1.822, 10.54], [1.552, 4.563, 10.542], [-1.574, 4.541, 10.611], [1.58, 2.721, 12.848], [3.838, 3.497, 12.853], [-0.223, 4.286, 12.855], [1.124, 0.375, 12.856], [3.386, 1.159, 12.897], [-0.674, 1.936, 12.898], [2.029, 5.064, 12.897], [-1.114, 3.242, 14.927], [3.381, 4.792, 14.926], [2.475, 0.124, 14.927], [2.935, 2.46, 14.938], [1.128, 4.022, 14.939], [0.678, 1.676, 14.939], [4.725, 0.903, 14.949], [-1.564, 4.534, 16.975], [2.48, 3.756, 16.969], [0.234, 2.978, 16.971], [-0.217, 0.637, 16.978], [0.678, 5.316, 16.982], [4.282, 2.201, 16.981], [2.031, 1.422, 16.969], [1.135, 0.382, 19.008], [2.031, 5.05, 19.01], [-0.215, 4.273, 19.018], [-0.663, 1.938, 19.01], [3.379, 1.162, 19.015], [3.83, 3.494, 19.013], [1.584, 2.718, 19.008], [0.686, 1.679, 21.039], [4.729, 0.898, 21.042], [2.481, 0.121, 21.055], [-1.111, 3.232, 21.055], [2.932, 2.456, 21.058], [3.383, 4.79, 21.041], [1.137, 4.014, 21.054]]}, "structure_relaxed_in_r2scan": {"lattice_angstrom": [[6.291, 0.0, 0.0], [-3.145, 5.448, 0.0], [-3.374, 2.452, 36.864]], "species": ["Ni", "Ni", "Ni", "Ni", "Ni", "Ni", "Ni", "Ni", "Ni", "Ni", "Ni", "Ni", "Ni", "Ga", "Ga", "Ga", "Ga", "N", "N", "N", "N", "Al", "Al", "Al", "Al", "N", "N", "N", "N", "Ga", "Ga", "Ga", "Ga", "N", "N", "N", "N", "Al", "Al", "Al", "Al", "N", "N", "N", "N", "Ga", "Ga", "Ga", "Ga", "N", "N", "N", "N", "Al", "Al", "Al", "Al", "N", "N", "N", "N", "Ga", "Ga", "Ga", "Ga", "N", "N", "N", "N", "Al", "Al", "Al", "Al", "N", "N", "N", "N", "Ga", "Ga", "Ga", "Ga", "Ga", "Ni", "Ni", "Ni", "Ni", "Ni", "Ni", "Ni", "Ni", "Ni", "Ni", "Ni", "Ni", "Ni", "Ni", "Ni", "Ni", "Ni", "Ni", "Ni", "Ni", "Ni", "Ni", "Ni", "Ni", "Ni", "Ni", "Ni", "Ni", "Ni", "Ni", "Ni", "Ni", "Ni", "Ni"], "cartesian_positions_angstrom": [[0.004, 3.633, -13.746], [2.24, 4.417, -13.732], [-1.791, 5.176, -13.731], [4.042, 2.857, -13.733], [-0.435, 1.306, -13.733], [1.804, 2.07, -13.732], [3.604, 0.525, -13.732], [1.328, 3.31, -11.676], [-0.938, 2.65, -11.674], [-0.374, 4.944, -11.668], [3.53, 4.138, -11.665], [0.95, 0.988, -11.665], [4.972, 0.328, -11.662], [3.15, 1.819, -11.374], [-1.57, 4.557, -9.788], [1.577, 4.532, -9.789], [-0.017, 1.805, -9.789], [-1.572, 4.54, -7.891], [1.571, 4.538, -7.892], [-0.002, 1.816, -7.892], [3.145, 1.815, -7.826], [4.666, 2.695, -7.318], [1.622, 2.693, -7.318], [3.145, 0.058, -7.317], [3.144, 5.447, -7.296], [-0.0, -0.001, -5.423], [-1.563, 2.73, -5.418], [3.145, -0.012, -5.418], [1.562, 2.729, -5.418], [1.567, 4.536, -4.754], [3.145, 1.816, -4.777], [-1.567, 4.536, -4.754], [-0.001, 1.822, -4.754], [1.573, 4.54, -2.798], [3.145, 1.816, -2.798], [-1.573, 4.54, -2.798], [0.0, 1.816, -2.798], [0.0, 0.0, -2.226], [-1.573, 2.724, -2.226], [3.145, 0.0, -2.226], [1.573, 2.724, -2.226], [0.0, 0.0, -0.334], [-1.573, 2.724, -0.334], [3.145, 0.0, -0.334], [1.573, 2.724, -0.334], [1.573, 4.54, 0.334], [3.145, 1.816, 0.334], [-1.573, 4.54, 0.334], [0.0, 1.816, 0.334], [1.573, 4.54, 2.3], [3.145, 1.816, 2.3], [-1.573, 4.54, 2.3], [0.0, 1.816, 2.3], [0.0, 0.0, 2.872], [-1.573, 2.724, 2.872], [3.145, 0.0, 2.872], [1.573, 2.724, 2.872], [-0.002, 0.001, 4.76], [-1.573, 2.723, 4.76], [3.146, 0.002, 4.76], [1.572, 2.725, 4.76], [1.571, 4.54, 5.427], [3.144, 1.818, 5.428], [-1.573, 4.541, 5.42], [0.001, 1.817, 5.427], [-1.574, 4.542, 7.369], [3.143, 1.82, 7.384], [1.57, 4.54, 7.384], [0.001, 1.818, 7.384], [-1.572, 2.732, 7.954], [3.138, 0.001, 7.954], [-3.143, 5.446, 7.953], [1.571, 2.726, 7.973], [-1.565, 2.739, 9.839], [3.129, 0.003, 9.84], [3.15, 5.437, 9.838], [1.571, 2.727, 9.874], [-0.014, 1.793, 10.543], [3.172, 1.82, 10.542], [1.556, 4.566, 10.544], [-1.575, 4.543, 10.619], [1.58, 2.724, 12.839], [3.839, 3.507, 12.857], [-0.226, 4.289, 12.858], [1.128, 0.377, 12.856], [3.391, 1.171, 12.894], [-0.67, 1.932, 12.895], [2.021, 5.068, 12.894], [-1.112, 3.244, 14.938], [3.381, 4.795, 14.937], [2.475, 0.128, 14.938], [2.942, 2.464, 14.953], [1.125, 4.031, 14.953], [0.677, 1.674, 14.951], [4.726, 0.906, 14.961], [-1.565, 4.538, 16.993], [2.478, 3.758, 16.986], [0.233, 2.978, 16.988], [-0.216, 0.64, 16.996], [0.679, 5.318, 17.001], [4.282, 2.205, 16.999], [2.032, 1.425, 16.986], [1.132, 0.384, 19.035], [2.029, 5.051, 19.035], [-0.219, 4.273, 19.04], [-0.668, 1.939, 19.035], [3.374, 1.162, 19.04], [3.826, 3.495, 19.04], [1.581, 2.72, 19.035], [0.676, 1.676, 21.072], [4.723, 0.897, 21.076], [2.472, 0.118, 21.09], [-1.117, 3.231, 21.09], [2.924, 2.454, 21.093], [3.374, 4.79, 21.075], [1.126, 4.014, 21.087]]}}], "notes_on_the_results": {"notes": ["in 1 of its 3 cells the two crystals have mixed, so the interface isn't abrupt: the barrier there is that of the mixed layer found, and not of the contact's own crystal and face, and the interface energy includes the heat of that reaction, as far as this thin cell and short search let it go", "the search could add or remove atoms at the chemical potentials given, as if from a reservoir, and the interface energy includes what that gained; had the two crystals been their only source, with pure elements left over or the alloy's proportions shifted, the same cells would give 2.08 J/m², or less if those elements reacted in turn", "the learned potential has no spin; in r²SCAN the moments were started parallel, and some may have turned over; no other start was tried, though another order may lie lower, and the real crystal may be antiferromagnetic or nonmagnetic"]}, "run_times": ["structure search with the learned potential PET-MAD, 3 runs (116 to 200 atoms): 544 to 1,225 s each on 16 vCPUs (AMD EPYC).", "r²SCAN relaxation in our DFT code, 3 runs (116 to 200 atoms): 503 to 648 s each on 16 vCPUs (AMD EPYC).", "r²SCAN single point in our DFT code (200 atoms): 8,576 s on 60 vCPUs (Intel Xeon).", "r²SCAN single point in our DFT code, 2 runs (116 to 117 atoms): 474 to 497 s each on 16 vCPUs (AMD EPYC, Intel Xeon).", "r²SCAN relaxation of the bulk contact, strained and unstrained, in our DFT code, 3 runs (1 atoms): 13 to 33 s each on 4 vCPUs (AMD EPYC)."]}